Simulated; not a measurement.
{"material": "amorphous Ba₃₉Al₃₅Si₂₆ oxide", "family": "silicate glasses and oxynitrides", "design": {"base": "Al", "second": "Si", "second_percent": 26, "third": "Ba", "third_percent": 39, "fourth": null, "fourth_percent": 0, "nitrogen": 0}, "nominal_atomic_percent": {"Al": 14.37, "Ba": 16.02, "O": 58.93, "Si": 10.68}, "method": "One cell of this glass, which learned potentials quenched from the melt and DFT then relaxed. One cell's values scatter about the glass's. Springs kept the hot anions from pairing. So fast a quench leaves more disorder than a real glass has, and the composition may really crystallise or unmix. VASP then calculated the cells in r²SCAN+rVV10 at one k-point, without spin. A cell counts as relaxed if no force is over 0.15 eV/Å. A learned potential proposes how the ions follow a strain or a field, and directions in which it slides are pinned. That can leave one cell's modulus a fifth too high. The moduli are Voigt's averages, an upper bound. Neighbours are counted within 1.32 times the cation's usual distance to its three nearest anions, and their means are over the cations. The mean bond length averages each kind of bond's median. The formation energy is from the elements' crystals and molecules, whose runs had their own cutoff and k-meshes, with no correction. The electrons' responses are plain r²SCAN's. The spectrum is of independent electrons on a finer mesh, with the empty bands raised by HSE06's shift. Tauc's line is fitted where α is 30,000 to 200,000 per cm, and no gap is given where it ends well below the cells' lowest transitions. The index is at 633 nm, from ε∞ in a finite field, with that spectrum's dispersion.", "check_against_measurements": {"summary": "Against measurements on dense films and bulk glasses of oxides and oxynitrides, this method's mean error, and its root-mean-square error in a change, were: density 1% low and 5% (45 cases); Young's modulus 18% low and 21% (29 cases); index 1% high and 3% (34 cases); dielectric constant κ 3% low and 37% (76 cases); Tauc gap 13% low and 23% (31 cases, and 1 with no value). Over amorphous materials of all sorts, they were 1% high and 2% for 50 bond lengths, and 1% high and 13% for 53 coordination numbers. No formation energy or thermal conductivity was compared.", "properties": {"density": {"bar": "met", "least_change_taken_as_resolved": "12%"}, "Young's modulus": {"bar": "missed, with an error in a change of 21% (23% among films), against a bar of 11% and 64% for predicting no change", "least_change_taken_as_resolved": "26%"}, "refractive index": {"bar": "missed, with an error in a change of 4.1% among films, against a bar of 3.5% and 19% for predicting no change", "least_change_taken_as_resolved": "7%"}, "dielectric constant κ": {"bar": "missed, with an error in a change of 37% (45% among films), against a bar of 15% and 90% for predicting no change", "least_change_taken_as_resolved": "57%"}, "Tauc gap": {"bar": "missed, with an error in a change of 23%, against a bar of 9% and 39% for predicting no change", "least_change_taken_as_resolved": "26%"}, "mean bond length": {"bar": "missed, with an error in a change of 2.7% among films, against a bar of 2% and 22% for predicting no change", "least_change_taken_as_resolved": "4%"}, "mean coordination number": {"bar": "missed, with an error in a change of 13% (15% among films), against a bar of 10% and 69% for predicting no change", "least_change_taken_as_resolved": "17%"}}}, "atoms_in_the_cell": {"Al": 14, "Ba": 16, "O": 59, "Si": 11}, "density_g_per_cm3": 4.204, "youngs_modulus_gpa": 67.988, "mean_coordination": 5.61, "mean_bond_length_angstrom": 2.309, "formation_energy_ev_per_atom": -3.234, "bulk_modulus_gpa": 58.976, "shear_modulus_gpa": 25.992, "failures": [], "structure_from_the_learned_potential": {"cubic_cell_side_angstrom": 11.55, "positions_angstrom": {"Al": [[4.455, 4.862, 5.204], [2.134, 8.192, 10.052], [1.913, 9.96, 0.531], [5.252, 0.263, 7.456], [0.871, 6.876, 1.241], [0.396, 2.357, 7.077], [6.047, 10.33, 9.539], [0.379, 7.021, 4.554], [3.419, 2.203, 6.075], [2.455, 6.609, 6.951], [4.113, 9.056, 7.438], [3.742, 10.54, 5.255], [0.617, 0.558, 1.645], [0.914, 9.907, 3.758]], "Ba": [[11.278, 3.86, 11.07], [6.975, 2.411, 10.006], [7.673, 7.561, 9.351], [7.925, 6.524, 1.199], [1.59, 4.196, 3.163], [9.26, 9.437, 3.422], [7.234, 2.229, 5.531], [3.915, 5.207, 11.136], [3.899, 7.776, 3.325], [9.901, 10.864, 10.946], [8.472, 2.296, 2.219], [11.46, 9.134, 7.435], [9.84, 4.915, 7.01], [2.539, 0.68, 9.564], [6.733, 7.288, 5.478], [4.014, 1.038, 2.273]], "O": [[3.668, 9.813, 0.954], [2.689, 5.254, 8.058], [1.905, 0.29, 0.492], [5.998, 2.628, 3.138], [5.285, 0.312, 9.235], [6.452, 4.418, 1.241], [8.67, 6.694, 3.598], [6.88, 11.32, 6.972], [2.291, 3.388, 9.956], [1.821, 8.13, 0.471], [1.631, 9.888, 10.229], [6.766, 9.206, 3.908], [8.401, 8.978, 6.934], [2.727, 0.769, 5.199], [7.559, 6.028, 7.516], [3.95, 3.691, 1.813], [10.709, 1.267, 1.114], [6.02, 10.848, 2.071], [9.717, 4.666, 2.147], [5.247, 5.204, 3.623], [9.507, 11.253, 7.533], [3.493, 6.271, 5.56], [7.77, 10.304, 9.205], [0.69, 2.361, 5.339], [1.268, 6.954, 3.014], [5.887, 9.748, 11.217], [0.876, 6.886, 6.242], [2.605, 9.922, 4.051], [9.459, 1.524, 9.526], [5.505, 9.086, 8.466], [5.292, 7.556, 1.049], [10.829, 7.254, 0.478], [1.399, 1.438, 2.987], [0.76, 7.116, 9.701], [0.192, 0.884, 8.153], [9.87, 5.911, 9.976], [7.555, 3.441, 7.808], [8.168, 9.497, 0.995], [3.886, 8.028, 10.446], [10.116, 8.533, 9.711], [5.652, 4.684, 6.449], [4.424, 8.892, 5.727], [1.364, 5.26, 0.807], [2.714, 8.109, 7.995], [10.898, 5.599, 4.438], [5.876, 4.86, 9.264], [7.423, 0.379, 0.146], [0.27, 11.308, 4.652], [3.46, 3.473, 4.934], [11.437, 8.705, 4.523], [4.926, 1.795, 6.788], [8.726, 4.142, 4.567], [0.617, 10.288, 2.011], [7.792, 0.117, 3.838], [10.095, 2.272, 6.957], [2.316, 2.56, 7.439], [0.388, 3.835, 8.136], [3.78, 10.833, 7.13], [5.131, 11.324, 4.445]], "Si": [[10.083, 1.136, 8.113], [4.58, 8.699, 0.198], [2.003, 3.879, 8.461], [6.463, 10.76, 3.696], [6.574, 4.74, 7.805], [1.21, 1.054, 4.569], [8.088, 10.405, 7.577], [10.798, 7.202, 10.367], [5.431, 3.995, 2.455], [6.97, 10.538, 0.79], [9.477, 5.25, 3.656]]}}, "structure_relaxed_by_dft": {"cubic_cell_side_angstrom": 11.478, "positions_angstrom": {"Al": [[4.422, 4.828, 5.137], [2.099, 8.13, 9.957], [1.89, 9.893, 0.513], [5.233, 0.282, 7.414], [0.857, 6.826, 1.225], [0.388, 2.376, 7.034], [6.044, 10.286, 9.483], [0.393, 6.959, 4.548], [3.403, 2.194, 6.028], [2.429, 6.559, 6.919], [4.076, 9.008, 7.404], [3.696, 10.493, 5.225], [0.609, 0.563, 1.608], [0.894, 9.842, 3.717]], "Ba": [[11.184, 3.764, 11.017], [6.942, 2.459, 10.035], [7.552, 7.474, 9.34], [7.91, 6.491, 1.195], [1.553, 4.158, 3.116], [9.194, 9.379, 3.49], [7.227, 2.219, 5.514], [3.866, 5.207, 11.065], [3.866, 7.739, 3.271], [9.872, 10.744, 10.874], [8.442, 2.264, 2.21], [11.38, 9.108, 7.38], [9.802, 4.946, 6.994], [2.525, 0.652, 9.472], [6.682, 7.219, 5.426], [3.968, 1.036, 2.266]], "O": [[3.649, 9.759, 0.943], [2.714, 5.231, 8.041], [1.909, 0.287, 0.478], [5.976, 2.6, 3.128], [5.284, 0.341, 9.193], [6.475, 4.349, 1.206], [8.661, 6.655, 3.585], [6.842, 11.237, 6.917], [2.303, 3.33, 9.917], [1.827, 8.062, 0.459], [1.55, 9.816, 10.152], [6.676, 9.134, 3.87], [8.406, 8.925, 6.816], [2.675, 0.757, 5.192], [7.512, 6.006, 7.463], [3.951, 3.673, 1.767], [10.647, 1.296, 1.058], [5.976, 10.807, 2.061], [9.707, 4.621, 2.126], [5.243, 5.188, 3.573], [9.459, 11.207, 7.481], [3.427, 6.216, 5.497], [7.758, 10.201, 9.136], [0.641, 2.366, 5.293], [1.256, 6.919, 2.992], [5.875, 9.679, 11.149], [0.832, 6.81, 6.252], [2.585, 9.899, 3.985], [9.407, 1.531, 9.511], [5.484, 9.046, 8.405], [5.261, 7.482, 1.015], [10.746, 7.212, 0.472], [1.37, 1.429, 2.961], [0.748, 7.014, 9.639], [0.197, 0.9, 8.108], [9.769, 5.812, 9.943], [7.493, 3.421, 7.796], [8.138, 9.426, 1.033], [3.857, 8.009, 10.341], [10.019, 8.424, 9.605], [5.6, 4.668, 6.404], [4.346, 8.836, 5.69], [1.352, 5.214, 0.79], [2.672, 8.064, 7.955], [10.869, 5.523, 4.424], [5.831, 4.898, 9.219], [7.41, 0.368, 0.133], [0.218, 11.235, 4.61], [3.44, 3.434, 4.855], [11.392, 8.643, 4.536], [4.904, 1.811, 6.752], [8.674, 4.105, 4.537], [0.583, 10.22, 1.972], [7.759, 0.103, 3.836], [10.017, 2.306, 6.939], [2.295, 2.566, 7.375], [0.393, 3.837, 8.122], [3.749, 10.784, 7.101], [5.091, 11.28, 4.445]], "Si": [[10.016, 1.157, 8.085], [4.557, 8.647, 0.177], [2.009, 3.859, 8.434], [6.409, 10.701, 3.684], [6.52, 4.722, 7.761], [1.169, 1.051, 4.542], [8.061, 10.326, 7.506], [10.708, 7.111, 10.289], [5.431, 3.963, 2.42], [6.942, 10.469, 0.799], [9.45, 5.199, 3.637]]}}, "run_times": ["melt and quench on the learned potential PET-MAD-S 1.6 (with VASP's single points, to correct its pressure), 6 runs (95 to 100 atoms): 5,259 to 7,315 s each on 4 vCPUs (AMD EPYC).", "r²SCAN+rVV10 relaxation in VASP, 6 runs (95 to 100 atoms): 296 to 1,931 s each on 16 vCPUs (AMD EPYC).", "r²SCAN response to a field in VASP, 4 runs (95 to 100 atoms): 1,229 to 2,161 s each on 16 vCPUs (AMD EPYC).", "r²SCAN+rVV10 force constants in VASP, 4 runs (95 to 100 atoms): 548 to 1,442 s each on 16 vCPUs (AMD EPYC).", "r²SCAN+rVV10 elastic constants in VASP, 6 runs (95 to 100 atoms): 780 to 2,576 s each on 16 vCPUs (AMD EPYC, Intel Xeon).", "HSE06 levels in VASP, 4 runs (95 to 100 atoms): 224 to 350 s each on 16 vCPUs (AMD EPYC, Intel Xeon).", "r²SCAN optical spectrum in VASP, 4 runs (95 to 100 atoms): 326 to 1,213 s each on 16 vCPUs (AMD EPYC, Intel Xeon)."]}